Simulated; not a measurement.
{"formula": "YPt2Sn", "space_group": "P2_1/m", "property": "orbital make-up of the electronic states", "method": {"name": "r²SCAN, with Löwdin's projections of the states", "program": "our DFT code", "known_error": "In our tests on 61 crystals, our DFT code and VASP agreed within 0.05 eV on a centre and 1 point on a share nine times in ten, but another choice of orbitals often changes a share by 10 to 60% of itself, and typically moves a centre by 0.1 eV, or by 0.3 for an early metal's d and 0.7 for a metal's p."}, "notes": ["Our DFT code projects the states on free atoms' orbitals, made orthogonal by Löwdin's method, and our own script averages over energy, so counts and shares are approximate.", "A shell's centre is the mean energy of the middle 80% of its filled states, over all its element's atoms, and its marks are the means around their 10% and 90% points. Its count includes its share of the bonds, so a formally empty shell has one too.", "Energies are from the Fermi level, and states are counted down to −12 eV, or −17 for Y 4d, Sn 5s and Sn 5p. A shell may have gaps between its marks, so its centre is a mean and needn't be a level. Weight in a distant band can pull a mark far out, and the centre too.", "Densities of states are of both spins, and are converged to about 5%, except beside narrow peaks and in dips. Those at the Fermi level are averaged over about 0.1 eV, so beside a steep edge they take in its tail.", "The rest of the states lies in shells that aren't named, such as most elements' outer s, or in no orbital, as between the atoms. Most metals' empty p shells aren't projected on, so their neighbours' counts and shares take in part of that weight.", "The d shell of Y is wide enough to take in part of the neighbours' states, so its weight in the filled states and at the Fermi level can be too high.", "These states are calculated without spin–orbit coupling, which would split Pt 5d and Sn 5p."], "caution": "The crystal's structure or ground state is in some doubt; see the notes after the results.", "values": {"filled_shells": {"Y 4d": {"electrons_per_atom": 2.0, "centre_eV": -2.76, "lower_mark_eV": -5.8, "upper_mark_eV": -0.5}, "Pt 5d": {"electrons_per_atom": 9.0, "centre_eV": -3.36, "lower_mark_eV": -5.0, "upper_mark_eV": -1.8}, "Sn 5s": {"electrons_per_atom": 1.4, "centre_eV": -7.73, "lower_mark_eV": -9.9, "upper_mark_eV": -1.7}, "Sn 5p": {"electrons_per_atom": 2.7, "centre_eV": -3.74, "lower_mark_eV": -6.6, "upper_mark_eV": -0.6}}, "states_at_the_fermi_level_per_eV_per_atom": 0.36, "mean_states_per_eV_per_atom_in_ranges_from_the_fermi_level": {"−1.5 to 0 eV": 0.49, "−0.3 to 0 eV": 0.4, "0 to 0.3 eV": 0.39, "0 to 1.5 eV": 0.4}, "shares_at_the_fermi_level_percent": {"Y 4d": 28, "Sn 5p": 28, "Pt 5d": 24, "Sn 5s": 3, "the rest": 17}, "states_at_the_fermi_level_per_eV_per_atom_of_its_element": {"Y 4d": 0.4, "Pt 5d": 0.17, "Sn 5s": 0.05, "Sn 5p": 0.4}}, "structure": {"cell": {"a": 5.745, "b": 4.33, "c": 7.056, "beta": 112.62}, "sites": [["Y", "2e", 0.2283, 0.25, 0.4299], ["Pt", "2e", 0.6603, 0.25, 0.2532], ["Pt", "2e", 0.6753, 0.25, 0.8246], ["Sn", "2e", 0.1794, 0.25, 0.9026]], "relaxed_in": "r²SCAN", "starting_structure": "a calculated one from the Alexandria database"}, "ground_state": {"method": "r²SCAN", "program": "our DFT code", "energy_above_hull_meV_per_atom": 31, "magnetic_order": "none"}, "notes_on_the_results": {"notes": ["Within 1.5 eV of the Fermi level the density of states, per eV and atom and averaged over about 0.1 eV, is highest (0.65) at −1.40 eV. Within 1.5 eV of the Fermi level it is lowest (0.36) at the Fermi level.", "The remaining notes are on the crystal's structure and ground state.", "The crystal lies 31 meV per atom above another structure of this formula, one from the Materials Project in space group P6_3/mmc."]}, "run_times": {"this_property": ["Our DFT code, r²SCAN single point with density of states (8 atoms, 336 k-points, 1,950-point k-mesh for the density of states): 22 s on 16 vCPUs (AMD EPYC)."]}}